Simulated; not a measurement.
{"formula": "Cs6HI2Cl3", "space_group": "C2/m", "property": "electric field gradients and quadrupole couplings", "method": {"name": "r²SCAN+rVV10", "program": "dft", "known_error": "In our tests on 74 crystals, 83 quadrupole couplings of various elements lay typically 10% from the measured ones, and within 25% four times in five, though small ones can be far off."}, "notes": ["The gradients are for atoms at rest. Vzz is the tensor's principal value of largest size. A coupling is the size of eQVzz/h, for the isotope's tabulated quadrupole moment Q (Stone, IAEA, INDC(NDS)-0833, 2021). A site's number counts its element's sites in the structure's order.", "Spin–orbit coupling is left out, which can move the gradients at and beside I. In our tests it moved some heavy elements' by next to nothing, and Bi's in Bi₂Se₃ by over half.", "Our tests had no ²H.", "The remaining notes are on the crystal's structure and ground state.", "The gap in r²SCAN+rVV10 is typically 20 to 30% too narrow, by our tests."], "caution": "Some of these results are doubtful; see the notes after them.", "structure": {"cell": {"a": 21.947, "b": 5.045, "c": 10.125, "beta": 103.27}, "sites": [["Cs", "4i", 0.1591, 0, 0.6069], ["Cs", "4i", 0.1614, 0, 0.0637], ["Cs", "4i", 0.4923, 0, 0.236], ["H", "2a", 0, 0, 0], ["I", "4i", 0.3339, 0, 0.6625], ["Cl", "2c", 0, 0, 0.5], ["Cl", "4i", 0.3294, 0, 0.1579]], "relaxed_in": "r²SCAN+rVV10", "starting_structure": "a calculated one from the Alexandria database"}, "values": {"sites": {"Cs1": {"Vzz_1e21_V_per_m2": 1.75, "asymmetry": 0.83, "isotope": "133Cs", "quadrupole_coupling_size_MHz": 0.145, "highest_NQR_line_MHz": 0.029}, "Cs2": {"Vzz_1e21_V_per_m2": 3.13, "asymmetry": 0.16, "isotope": "133Cs", "quadrupole_coupling_size_MHz": 0.26, "highest_NQR_line_MHz": 0.056}, "Cs3": {"Vzz_1e21_V_per_m2": -2.93, "asymmetry": 0.07, "isotope": "133Cs", "quadrupole_coupling_size_MHz": 0.243, "highest_NQR_line_MHz": 0.052}, "H": {"Vzz_1e21_V_per_m2": -0.009, "asymmetry": 0.98, "isotope": "2H", "quadrupole_coupling_size_MHz": 0.0006, "highest_NQR_line_MHz": 0.0006}, "I": {"Vzz_1e21_V_per_m2": -1.38, "asymmetry": 0.89, "isotope": "127I", "quadrupole_coupling_size_MHz": 23.0, "highest_NQR_line_MHz": 6.19}, "Cl1": {"Vzz_1e21_V_per_m2": -1.31, "asymmetry": 0.31, "Vzz_axis": "along a", "isotope": "35Cl", "quadrupole_coupling_size_MHz": 2.59, "highest_NQR_line_MHz": 1.31}, "Cl2": {"Vzz_1e21_V_per_m2": 0.6, "asymmetry": 0.64, "Vzz_axis": "towards a neighbouring Cs", "isotope": "35Cl", "quadrupole_coupling_size_MHz": 1.18, "highest_NQR_line_MHz": 0.627}}}, "ground_state": {"method": "r²SCAN+rVV10", "program": "dft", "energy_above_hull_meV_per_atom": 67, "magnetic_order": "none"}, "notes_on_the_results": {"notes": ["By Löwdin's projections, Cl1's p orbital along the axis of Vzz holds 1.84 electrons, and the two across it 1.84 each on average; Cl2's p orbital along the axis of Vzz holds 1.83 electrons, and the two across it 1.83 each on average. These counts move charge from anions to cations, so they compare only between sites with like neighbours, and to about 0.03 electron. In our tests an imbalance of under 0.2 electron followed the gradient poorly.", "Where the asymmetry is near 1, Vzz's sign and axis say little."]}, "run_times": {"this_property": ["r²SCAN+rVV10 single point with electric field gradients (12 atoms, 80 k-points): 23 s on 16 vCPUs (Intel Xeon).", "r²SCAN+rVV10 single point (12 atoms, 80 k-points): 20 s on 16 vCPUs (Intel Xeon).", "Together these used 11 vCPU-minutes."]}}